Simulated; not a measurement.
{"formula": "Mo3Sb7", "space_group": "Im-3m", "property": "relaxed structure and ground state", "method": {"name": "rVV10", "program": "VASP 6.6.1", "in_general": "The crystal is relaxed with density functional theory in VASP, a plane-wave PAW code, using rVV10, a nonlocal van der Waals functional, with spin. DFT starts from a learned potential's guess (PET-MAD or PET-OMat) where that lies near the starting structure, and from the starting structure too where the guess goes far. A few collinear magnetic orders are tried wherever a moment survives, and the relaxation keeps the starting symmetry unless such an order lowers it. All this is at 0 K, for perfectly ordered crystals, without zero-point energy, spin–orbit coupling or a Hubbard U. VASP gives the energies, forces and stresses, and our own optimiser moves the atoms and the cell, with the stress corrected for the finite cutoff."}, "values": {"volume_Å3_per_atom": 23.36, "density_g_per_cm3": 8.1, "formation_energy_eV_per_atom": 0.096, "band_gap_eV": 0.0, "magnetic_order": "none"}, "structure": {"cell": {"a": 9.776}, "sites": [["Mo", "12e", 0.3424, 0, 0], ["Sb", "12d", 0.25, 0, 0.5], ["Sb", "16f", 0.1609, 0.1609, 0.1609]], "relaxed_in": "rVV10", "starting_structure": "a calculated one from the Alexandria database", "before_relaxation": {"space_group": "Im-3m", "cell": {"a": 9.648}, "sites": [["Mo", "12e", 0.3409, 0, 0], ["Sb", "12d", 0.25, 0, 0.5], ["Sb", "16f", 0.1603, 0.1603, 0.1603]]}}, "notes_on_the_results": {"notes": ["Relaxed Mo₃Sb₇: space group Im-3m, 20 atoms in the primitive cell, 23.36 Å³ per atom, 8.10 g/cm³", "Neighbours: Mo has 8 Sb (4 at 2.85 and 4 at 2.89 Å) and 1 Mo at 3.08 Å. Sb1 has 4 Mo at 2.89 Å and 4 Sb at 3.46 Å. Sb2 has 3 Mo at 2.85 Å and 4 Sb (1 at 3.02 and 3 at 3.15 Å).", "Formation energy: 0.096 eV per atom, from bcc Mo (space group Im-3m) and rhombohedral Sb (space group R-3m).", "Magnetism: no moments. No lower state came from starting with parallel or opposed spins.", "Band gap (rVV10): none, so it is a metal. The density of states at the Fermi level, averaged over about 0.1 eV, is 1.03 per eV per atom."]}, "run_times": {"this_calculation": ["The learned potential PET-MAD, first guess at the structure, which DFT may not use (20 atoms): 14 s on 4 vCPUs (AMD EPYC).", "VASP, rVV10 single point, 9 runs: from 1.9 min (20 atoms, 3×3×3 k-mesh, spin-polarised, light settings) to 25 min (40 atoms, 32 k-points, spin-polarised, light settings) on 32 vCPUs, summing to 89 min.", "The learned potential PET-OMat, finite-difference Hessian to precondition DFT's relaxation (20 atoms): 7 s on 4 vCPUs (Intel Xeon).", "VASP, rVV10 relaxation (20 atoms, 4×4×4 k-mesh, 4 steps): 6.9 min on 32 vCPUs (Intel Xeon).", "VASP, rVV10 single point with band energies (20 atoms, 5×5×5 k-mesh, bands at 32 k-points): 10 min on 32 vCPUs (AMD EPYC).", "Together these used 57 vCPU-hours."]}}